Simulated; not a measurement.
{"formula": "SrZrO3", "space_group": "Pnma", "property": "point defect", "of": {"defect": "Al on Zr's site"}, "method": {"name": "HSE06 supercell at one k-point, with the atoms relaxed from where r²SCAN left them after a search in PBEsol, and corrected for its size, with r²SCAN's changes of energy in a larger supercell of 200 atoms", "program": "VASP 6.6.1, with our DFT code for the band gap and the permittivities, and pydefect 0.10.1 for the correction", "known_error": "Only two deep acceptors' levels were checked, which were 0.06 and 0.13 eV deeper than measured; it binds localised holes less deeply than our study in r²SCAN, by up to 2 eV in the widest gaps; those tests had no larger supercell and no relaxation in the hybrid."}, "notes": ["Charges from +3 to −1 were calculated, in a supercell of 80 atoms whose images lie 11.6 Å apart. There, at one mean-value k-point, away from Γ, VASP relaxed 37 defect structures with PBEsol, and then, with r²SCAN, the best at each charge that the defect held. A relaxation stops, often at its first step in the second functional, once it is predicted to gain under 4 meV more in the first or 8 meV in the second, and that gain is counted. One that runs out of steps may have up to 50 meV left. The size correction (after Kumagai and Oba) uses a static permittivity of 33 to 38 by axis.", "This Al has no valence electron left to give once the defect's charge is −1, so at +1 and +3 the further holes are on the host's atoms. Only the nearest neighbours are listed, so longer bonds may be left out.", "The remaining notes are on the crystal's structure and ground state.", "The gap in r²SCAN is typically 20 to 30% too narrow, by our tests."], "caution": "Some of these results are doubtful; see the notes after them.", "values": {"host_band_gap_eV": 5.31, "stable_charges": null, "transition_levels": [{"charges": "+1/-1", "above_valence_band_eV": 1.1, "below_conduction_band_eV": 4.21}]}, "structure": {"cell": {"a": 5.839, "b": 8.209, "c": 5.794}, "sites": [["Sr", "4c", 0.0303, 0.25, 0.4933], ["Zr", "4a", 0, 0, 0], ["O", "4c", 0.4814, 0.25, 0.5744], ["O", "8d", 0.2147, 0.5393, 0.7145]], "relaxed_in": "r²SCAN", "starting_structure": "a measured one from the Crystallography Open Database"}, "ground_state": {"method": "r²SCAN", "program": "our DFT code", "energy_above_hull_meV_per_atom": 0, "magnetic_order": "none"}, "notes_on_the_results": {"notes": ["VASP then relaxed the perfect cell and six of the defect's structures in HSE06, on the same lattice. The perfect cell's atoms moved by up to 0.01 Å, which gained 0.02 eV, and the defect's structures were given the same moves beforehand. The valence-band top is the perfect cell's highest level, moved by r²SCAN's step from its k-point to the true top, and the gap of 5.3 eV is HSE06's by our DFT code.", "A charge of +3 isn't counted, since its last carriers may belong to the host, and stay near the defect only in so small a cell. But it may be a real state of the defect.", "With r²SCAN, VASP also relaxed the states that are stable or nearly so in a larger supercell, of 200 atoms whose images lie 15.4 Å apart, and corrected them likewise. That changed their energies by +0.07 eV at +2, 0.00 eV at +1, −0.03 eV at 0 and −0.06 eV at −1. HSE06 wasn't run in that cell, and its energies at those charges are given the same changes.", "As the Fermi level rises through the gap, the defect's charge seems to go from +3 to +1, then −1. (+3/+1) isn't settled, and came out 1.02 eV above the valence-band top and 4.29 eV below the conduction-band bottom. It takes more than one electron at once (negative U), and there the charge +2 lies 0.12 eV higher. (+1/−1) lies 1.10 eV above the valence-band top and 4.21 eV below the conduction-band bottom. It takes more than one electron at once (negative U), and there the charge 0 lies 0.32 eV higher.", "Counting from the valence-band top, the study from r²SCAN's energies, in the same gap, has (+2/0) at 0.93 eV; (0/−1) at 1.14 eV. That study's energy at a charge of 0 isn't plain r²SCAN's, whose self-interaction tends to spread a carrier. The trapped hole's energy is taken from its orbital, as calculated in the same structure without that carrier.", "At a charge of −1, it has 6 O at 2.00 Å, where Zr had 6 O at 2.10 Å. At a charge of +1, it has 6 O at 1.82 to 2.10 Å, where Zr had 6 O at 2.10 Å, and lies 0.3 Å off the site, and one O atom has moved 1.0 Å off its site, and two O have formed a bond of 1.51 Å. At a charge of +3, it has 5 O at 1.74 to 2.02 Å, where Zr had 6 O at 2.10 Å (of which 1 O is now 2.50 Å away), and lies 0.7 Å off the site, and one O atom has moved 1.7 Å off its site, and two O have formed a bond of 1.43 Å.", "The defect's own relaxation in HSE06 gained 1.81 eV at +3, 0.05 eV at +2, 0.03 eV at +1, 0.25 eV at 0 and 0.01 eV at −1. With self-interaction taken out, the study in r²SCAN traps a hole 1.14 eV from the valence-band top, at a charge of 0. Methods can differ by half an eV or more on such a carrier, even on one structure.", "The following capture's numbers are only for information, and aren't settled, since one of its two states isn't counted as stable. At a charge of 0 the defect can capture an electron from the conduction-band bottom, which frees 4.53 eV. The atoms then move, by 2.6 amu^½ Å in mass-weighted distance, and give 1.34 eV to phonons, so the emission peaks at 3.19 eV. Of that relaxation, 0.42 eV is the correction for the cell's size, mostly for the ions' polarisation beyond it. The motion and its forces are only those within the cell. By the forces that set off that motion, the phonons' mean energy is 57 meV, and so the Huang–Rhys factor is 23. That makes the band 0.65 eV wide at half its height in the cold, and 0.73 eV at 300 K. The two states' parabolas cross 1.9 eV up, which is the classical barrier to capture without light. Any error in HSE06's gap passes into these energies. This capture is at the level (0/−1), 0.78 eV above the valence-band top and 4.53 eV below the conduction-band bottom. That isn't among the levels above, since the state at a charge of 0 misses being stable by 0.32 eV where it comes nearest. In that state, with one unpaired electron and 85% of the atoms' spin on two O, it has 6 O at 1.91 to 2.03 Å, where Zr had 6 O at 2.10 Å.", "HSE06 often makes so wide a gap too narrow, by a few tenths of an eV or, in the widest, by over 2 eV, so levels may lie further from one edge or both than is given, and one just inside the true gap may be missed."]}, "run_times": {"this_property": ["Our DFT code, r²SCAN single point (20 atoms, 36 k-points): 6 s on 4 vCPUs (Intel Xeon 6975P-C).", "Our DFT code, HSE06 single point with band energies (20 atoms, 24 k-points, bands at 7 k-points): 3.4 min on 16 vCPUs (Intel Xeon).", "Our DFT code, r²SCAN single point with band energies (20 atoms, 64 k-points, bands at 4 k-points): 8 s on 4 vCPUs (AMD EPYC 9R45).", "Our DFT code, r²SCAN DFPT Γ-point phonons, permittivity and Born charges with their ground state (20 atoms, 36 k-points, further k-points of its own for the field's response): 36 s on 16 vCPUs (Intel Xeon).", "pydefect, finite-size charge corrections, 55 runs: 2 to 4 s each on 4 vCPUs, summing to 2.1 min.", "Its runs, timed or not, include those on the perfect crystal, and the semilocal search for the defect's structures."]}}